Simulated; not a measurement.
{"formula": "Zr6As2O", "space_group": "C2/m", "property": "orbital make-up of the electronic states", "method": {"name": "r²SCAN, with Löwdin's projections of the states", "program": "our DFT code", "known_error": "In our tests on 61 crystals, our DFT code and VASP agreed within 0.05 eV on a centre and 1 point on a share nine times in ten, but another choice of orbitals often changes a share by 10 to 60% of itself, and typically moves a centre by 0.1 eV, or by 0.3 for an early metal's d and 0.7 for a metal's p."}, "notes": ["Our DFT code projects the states on free atoms' orbitals, made orthogonal by Löwdin's method, and our own script averages over energy, so counts and shares are approximate.", "A shell's centre is the mean energy of the middle 80% of its filled states, over all its element's atoms, and its marks are the means around their 10% and 90% points. Its count includes its share of the bonds, so a formally empty shell has one too.", "What a shell has below the lowest energy that is counted, as in the 2s bands of N, O and F, is left out, so its count can be short.", "Energies are from the Fermi level, and states are counted down to −12 eV, or −17 for As 4s. A shell may have gaps between its marks, so its centre is a mean and needn't be a level. Weight in a distant band can pull a mark far out, and the centre too.", "Densities of states are of both spins, and are converged to about 5%, except beside narrow peaks and in dips. Those at the Fermi level are averaged over about 0.1 eV, so beside a steep edge they take in its tail.", "The rest of the states lies in shells that aren't named, such as most elements' outer s, or in no orbital, as between the atoms. Most metals' empty p shells aren't projected on, so their neighbours' counts and shares take in part of that weight."], "structure": {"cell": {"a": 10.818, "b": 3.603, "c": 8.558, "beta": 92.08}, "sites": [["Zr", "4i", 0.0571, 0, 0.7471], ["Zr", "4i", 0.3624, 0, 0.5545], ["Zr", "4i", 0.3657, 0, 0.9565], ["As", "4i", 0.2434, 0, 0.2504], ["O", "2a", 0, 0, 0]], "relaxed_in": "r²SCAN", "starting_structure": "a calculated one, made by putting other elements into a structure from the Materials Project or the Crystallography Open Database and relaxing it with the learned potential PET-OMat"}, "values": {"filled_shells": {"Zr 4d": {"electrons_per_atom": 3.0, "centre_eV": -1.92, "lower_mark_eV": -5.6, "upper_mark_eV": -0.4}, "As 4s": {"electrons_per_atom": 1.5, "centre_eV": -11.98, "lower_mark_eV": -12.4, "upper_mark_eV": -10.2}, "As 4p": {"electrons_per_atom": 3.7, "centre_eV": -4.15, "lower_mark_eV": -5.2, "upper_mark_eV": -2.3}, "O 2p": {"electrons_per_atom": 4.8, "centre_eV": -7.09, "lower_mark_eV": -7.4, "upper_mark_eV": -5.5}}, "states_at_the_fermi_level_per_eV_per_atom": 0.54, "mean_states_per_eV_per_atom_in_ranges_from_the_fermi_level": {"−1.5 to 0 eV": 0.77, "−0.3 to 0 eV": 0.59, "0 to 0.3 eV": 0.51, "0 to 1.5 eV": 0.62}, "shares_at_the_fermi_level_percent": {"Zr 4d": 89, "As 4p": 3, "O 2p": 1, "the rest": 7}, "states_at_the_fermi_level_per_eV_per_atom_of_its_element": {"Zr 4d": 0.72, "As 4s": 0.011, "As 4p": 0.061, "O 2p": 0.065}}, "ground_state": {"method": "r²SCAN", "program": "our DFT code", "energy_above_hull_meV_per_atom": 38, "magnetic_order": "none"}, "notes_on_the_results": {"notes": ["Within 1.5 eV of the Fermi level the density of states, per eV and atom and averaged over about 0.1 eV, is highest (1.18) at −1.30 eV. It stays above half of that from −2.12 to −0.12 eV, which reaches beyond those 1.5 eV. Within 1.5 eV of the Fermi level it is lowest (0.47) at +0.25 eV."]}, "run_times": {"this_property": ["Our DFT code, r²SCAN single point with density of states (9 atoms, 400 k-points, 2,888-point k-mesh for the density of states): 38 s on 16 vCPUs (AMD EPYC)."]}}